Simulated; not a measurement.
{"formula": "(NH4)2H2P2O6", "space_group": "Pccn", "property": "relaxed structure and formation energy", "method": {"name": "r²SCAN+rVV10", "program": "dft", "known_error": "On molecular and organic crystals with hydrogen in our tests, none with a Hubbard U, it put 14 formation energies 0.1 eV per atom below their measured enthalpies, and made volumes 5% too small, on average. Its competing phases and elements may have used any of our builds. Put on one zero, their energies agreed within 0.13 meV per atom in nine of ten, but about one magnetic run in fifty ended in another state."}, "notes": ["The hull is built from a list of measured and predicted phases of these elements, in the same method. Most of those were relaxed by a learned potential and then loosely by DFT, which in a few left the potential's cell as it was.", "The formation energy leaves out zero-point energy, which matters with so much hydrogen, and in our tests those of compounds rich in N–H bonds lay 0.06 to 0.19 eV per atom below their measured enthalpies.", "The cohesive energy is relative to free atoms, and not to free molecules.", "A label such as H1 counts that element's sites, in the structure's order.", "Our list of phases has no other structure of this formula, so none was compared.", "In a crystal of molecules, the gap in r²SCAN+rVV10 was typically 35 to 45% narrower than by G₀W₀ in our tests."], "structure": {"cell": {"a": 7.058, "b": 11.42, "c": 9.263}, "sites": [["N", "8e", 0.2334, 0.0165, 0.0784], ["H", "8e", 0.016, 0.7336, 0.0998], ["H", "8e", 0.1429, 0.0853, 0.0543], ["H", "8e", 0.1412, 0.0502, 0.6214], ["H", "8e", 0.1697, 0.5361, 0.6554], ["H", "8e", 0.235, 0.5314, -0.0117], ["P", "8e", 0.0969, 0.7391, 0.8265], ["O", "8e", 0.0141, 0.6892, 0.196], ["O", "8e", 0.0233, 0.7008, 0.4617], ["O", "8e", 0.0627, 0.6085, 0.8143]], "relaxed_in": "r²SCAN+rVV10", "before_relaxation": {"source": "a measured one from the Crystallography Open Database", "space_group": "Pccn", "cell": {"a": 7.237, "b": 11.484, "c": 9.373}, "sites": [["N", "8e", 0.2314, 0.0182, 0.0884], ["H", "8e", 0.012, 0.7394, 0.12], ["H", "8e", 0.157, 0.0728, 0.0635], ["H", "8e", 0.16, 0.0433, 0.618], ["H", "8e", 0.19, 0.5215, 0.6519], ["H", "8e", 0.243, 0.5233, 0.005], ["P", "8e", 0.101, 0.7382, 0.8322], ["O", "8e", 0.0232, 0.6934, 0.2003], ["O", "8e", 0.0277, 0.6995, 0.4629], ["O", "8e", 0.0675, 0.6088, 0.8239]]}}, "values": {"formation_energy_eV_per_atom": -1.19, "energy_above_hull_meV_per_atom": 23, "cohesive_energy_eV_per_atom": 4.05, "band_gap_eV": 5.68, "gap_is_direct": false, "least_direct_gap_eV": 5.78, "density_g_per_cm3": 1.74, "volume_Å3_per_atom": 9.33, "magnetic_order": "none", "dimensions_of_bonding": 0, "is_polar": false, "nearest_neighbours_Å": {"N–H": 1.02, "H–O": 1.03, "P–O": 1.51}, "neighbours": {"N": "4 H (1 at 1.02, 1 at 1.03 and 2 at 1.04 Å)", "H1": "1 O at 1.03 Å, facing 1 O at 1.48 Å (O–H···O 179°)", "H2 and H4": "1 N at 1.03 to 1.04 Å, facing 1 O at 1.77 to 1.85 Å (N–H···O 170 to 172°)", "H3": "1 N at 1.04 Å, facing 1 O at 1.69 Å (N–H···O 178°)", "H5": "1 N at 1.02 Å, facing 1 O at 2.20 Å (N–H···O 159°)", "P": "3 O (1 at 1.51, 1 at 1.52 and 1 at 1.57 Å) and 1 P at 2.18 Å", "O1": "1 H at 1.03 Å and 1 P at 1.57 Å", "O2": "1 H at 1.48 Å (bonded to another atom) and 1 P at 1.52 Å", "O3": "1 P at 1.51 Å"}, "lowest_mixture_of_other_formulas": [{"formula": "NH4H2PO4", "space_group": "Fdd2", "share_of_atoms": 0.48, "formation_energy_eV_per_atom": -1.296, "structure_is_from": "the Materials Project"}, {"formula": "(NH4)2HPO4", "space_group": "P2_1/c", "share_of_atoms": 0.32, "formation_energy_eV_per_atom": -1.097, "structure_is_from": "the Materials Project"}, {"formula": "(NH4)4P4O12", "space_group": "Cmce", "share_of_atoms": 0.18, "formation_energy_eV_per_atom": -1.334, "structure_is_from": "the Materials Project"}, {"formula": "P", "share_of_atoms": 0.02}], "energy_above_that_mixture_meV_per_atom": 23}, "measured": ["Measured at 210 K: a = 7.237 Å, b = 11.484 Å and c = 9.373 Å (Szklarz et al., Chemistry of Materials, 2011; COD 4000712). The relaxed volume is 4.2% smaller. In the measured cell, the relaxed fractional coordinates put every atom but H within 0.10 Å of its measured place, and every H within 0.23 Å. A measured place of H is often rough, above all where it was found with X-rays, which hardly see H and put it too near the atom that it is bonded to.", "Measured: volume 9.74 Å³/atom (210 K, diffraction)."], "notes_on_the_results": {"notes": ["DFT reaches this structure both by itself and after a learned potential has taken the relaxation's first steps. No distortion of lower symmetry was looked for, except any that an order of spins or orbitals brings, so the crystal may be unstable against one.", "The strongest bonds, judged by their lengths, form separate H₂P₂O₆ and NH₄ groups, and the shortest contact between those is H–O at 1.48 Å. That joins two of one kind of part, and not parts of different kinds. Between atoms other than H it is O–O at 2.51 Å.", "The formation energy is relative to N₂ molecules, H₂ molecules, black P (measured enthalpies usually start from red P or else from white P, which lies higher) and O₂ molecules.", "The relaxed crystal is itself among the listed phases, and the Materials Project or the COD lists a sample in its space group.", "No moments survive from a start with parallel spins.", "The band gap is indirect, from the zone-boundary point k = (0.5, 0.5, 0) to Γ. The least direct gap lies at Γ. Here k is in the reciprocal axes of the conventional cell."]}, "run_times": {"relaxation_and_ground_state": ["The learned potential PET-MAD, first guess at the structure, which DFT may not use (80 atoms): 29 s on 4 vCPUs (AMD EPYC).", "r²SCAN+rVV10 single point, 2 runs (80 atoms, 18 k-points, spin-polarised): 18 to 29 s each on 16 vCPUs (Intel Xeon).", "r²SCAN+rVV10 relaxation, 4 runs (80 atoms): from 19 s (12 k-points, 6 steps) to 45 s (12 k-points, 11 steps) on 16 vCPUs (Intel Xeon), summing to 2.1 min.", "r²SCAN+rVV10 single point with band energies, 3 runs (80 atoms, 18 k-points): from 14 s (bands at 8 k-points) to 38 s (bands at 45 k-points) on 16 vCPUs (Intel Xeon), summing to 74 s.", "Together these used 68 vCPU-minutes."]}}